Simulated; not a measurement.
{"formula": "SrPdPtSi2", "space_group": "I-4m2", "property": "core-level binding energy in X-ray photoemission", "of": {"line": "Sr 3d5/2"}, "method": {"name": "HSE06 without the valence electrons' spin–orbit coupling, with a core electron lifted to the Fermi level on one atom in a supercell of 40 atoms, and the valence electrons relaxed (ΔSCF)", "program": "dft", "known_error": "In our tests without moments, this calculation in HSE06 put 15 measured lines of elements past Ti too low by 0.4 to 2.8 eV, so only differences between one element's crystals should be set against measurements."}, "notes": ["The energies are the calculation's own, with no measured line to set their scale. In the supercell, the DFT code's search for a lower state of the electrons was off. Satellites, vibrations and surfaces are left out."], "values": {"binding_energy_from_the_fermi_level_eV": 131.27, "counted_from": "the Fermi level"}, "structure": {"cell": {"a": 4.296, "c": 10.033}, "sites": [["Sr", "2a", 0, 0, 0], ["Pd", "2c", 0, 0.5, 0.25], ["Pt", "2d", 0, 0.5, 0.75], ["Si", "4e", 0, 0, 0.3713]], "relaxed_in": "r²SCAN", "starting_structure": "a calculated one from the Alexandria database"}, "ground_state": {"method": "r²SCAN", "program": "dft", "energy_above_hull_meV_per_atom": 29, "magnetic_order": "none"}, "notes_on_the_results": {"notes": ["The same calculation in plain r²SCAN gives 132.80 eV. Part of that difference is the core's own, and alike in all of the element's crystals."]}, "run_times": {"this_property": ["HSE06 single point (5 atoms, 256 k-points): 28 s on 16 vCPUs (Intel Xeon).", "HSE06 ΔSCF core-level binding energy from a ground state and a spin-polarised core-hole run (40 atoms, 32 k-points): 16 min on 32 vCPUs (Intel Xeon).", "r²SCAN single point (5 atoms, 256 k-points): 9 s on 4 vCPUs (Intel Xeon).", "r²SCAN ΔSCF core-level binding energy from a ground state and a spin-polarised core-hole run (40 atoms, 32 k-points): 60 s on 16 vCPUs (AMD EPYC).", "Together these used 9.2 vCPU-hours."]}}